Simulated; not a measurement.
{"material": "amorphous SiO₂/largely crystalline HfO₂ with an oxide layer of 75% Dy and 25% Gd", "family": "dipole layers between amorphous silica and largely crystalline hafnia", "design": {"dopant": "Gd", "codopant": "Dy", "share": 75}, "added_cations_1e14_per_cm2": {"Dy": 5.44, "Gd": 1.81}, "method": "Learned potentials made this structure. NEP89 quenched the two films, and PET-MAD relaxed them, and then, with every mass set to 25 u, melted the middle of the stack at 5000 K, held it at 3200 K for 4.5 ps, cooled it to 1400 K in 9 ps and then to 100 K, and relaxed it. r²SCAN in VASP at 420 eV (PAW, Γ point, dipole correction) then relaxed it for up to 12 steps, towards 0.12 eV/Å. Atoms tagged 0 stayed where the potentials put them, and those tagged 2 moved as one body. A threshold shift is the vacuum step of a blank, which is the same stack with a layer of HfO₂, less this stack's. The learned potential is poor for open 4f shells, so it melted Y in place of Dy, and only the DFT relaxation tells the two apart. There Dy is trivalent, with its 4f electrons held in the core, so their levels are left out of the gap. The learned potential is poor for open 4f shells, so it melted Y in place of Gd, and only the DFT relaxation tells the two apart. There Gd is trivalent, with its 4f electrons held in the core, so their levels are left out of the gap. Our DFT code has no PAW file of Eu, Gd or Yb with 4f in the core, so VASP calculated these cells. The undoped ones are our DFT code's.", "check_against_measurements": "This method missed its check: for six elements, differences between mean shifts were 0.32 V off, where 0.25 was allowed and predicting no change gives 0.44. That supports a large change's direction, and not its size. The other quantities are unchecked. Measured with Dy alone, in other stacks: about −0.25 V from a 1 nm cap, of which an unknown share reached the interface (Van Elshocht et al., Journal of Vacuum Science and Technology B 27, 209, 2009). Measured with Gd alone, in other stacks: about −0.35 V from a cap of unknown dose, though +0.11 V without the gate's silicon overlayer (Caraveo-Frescas et al., Applied Physics Letters, 2012).", "limits": "There is no silicon channel, gate metal or fixed charge, and the layer was put at the interface by hand. The potentials have no explicit long-range electrostatics. PET-MAD's energies favour large dipoles more than r²SCAN's do, so it probably exaggerates differences between layers. The slab's free faces can set its gap. The melt's height is fixed by an assumed volume for each oxide, which the added thickness mostly repeats.", "note": "This is one small glass. Its step scatters from glass to glass by 0.6 to 1.2 V, depending on the layer, so only the mean of many is a prediction. A state's shares are of its weight inside VASP's PAW spheres, and another division would give other shares.", "caution": "Some of these results are doubtful; see the notes after them.", "zero_of_the_shifts": "The blank only adds HfO₂ to HfO₂, which should shift nothing, yet its vacuum step lies 0.26 ± 0.05 V from that of the stack with no layer, for an unknown cause. So the zero of these shifts is unsure by about that much, and those from the blank were mostly more negative than the measured ones.", "threshold_shift_of_all_cells_V": {"mean": -0.451, "standard_error": 0.075, "cells": 128, "mean_from_the_stack_with_no_layer": -0.186}, "r2SCAN": {"vacuum_step_hafnia_less_silica_eV": -0.689, "slab_gap_eV": 3.691, "highest_filled_state_shares": {"O": 0.92, "Si": 0.0, "Hf": 0.05, "Dy": 0.03, "Gd": 0.0}, "lowest_empty_state_shares": {"O": 0.18, "Si": 0.04, "Hf": 0.02, "Dy": 0.65, "Gd": 0.11}, "threshold_shift_V": -1.0, "largest_force_left_eV_per_angstrom": 0.217, "dopants": {"Dy": {"effective_coordination_number": 4.72, "oxygen_bond_angstrom": 2.232, "share_of_its_oxygens_on_Si": 0.44, "share_of_its_oxygens_on_Hf": 0.56}, "Gd": {"effective_coordination_number": 5.27, "oxygen_bond_angstrom": 2.289, "share_of_its_oxygens_on_Si": 0.5, "share_of_its_oxygens_on_Hf": 0.5}}, "Si_O_Si_bridges": 42, "oxygens_on_one_Si": 12, "O_O_bonds": 0}, "structure_from_the_learned_potentials": {"cell_angstrom": [10.5, 10.5, 29.0], "elements": "O O O O O O O O O Si O O Si Si O Si Si Si O O O O O O O Si O O O O O Si O O O O O O O O O O Si Si Si O Si O O O Si O O O Si Si O O Si Si Si O Si O Si Si O O Si O Si Si O Hf O O O O O O O Hf Hf O O O Hf Hf O Hf O O O Hf Hf O Hf O O O Hf O O O O O O Hf O O O O Hf O O Hf O Hf Hf O O O O Hf O Hf O O O O O Hf O Hf Hf O Hf Hf O Hf O Hf O O Dy Dy O Gd O O O O O O O O Dy Dy Dy O O O Gd Dy", "tags": "10010001001010111010110111011000110111100011001000000010111011111011000022212112122111212112221111111212121121222111112212211211122222122122212211111111111111111111", "positions_angstrom": [[4.419, 2.948, 8.612], [7.977, 2.748, 6.773], [0.426, 9.484, 7.355], [2.19, 0.414, 12.39], [2.584, 2.646, 5.645], [4.185, 0.449, 6.107], [9.515, 9.741, 5.169], [1.551, 5.707, 9.758], [2.039, 4.202, 7.672], [7.746, 1.691, 7.968], [0.439, 2.256, 11.617], [6.371, 1.012, 7.512], [3.378, 1.712, 8.968], [0.568, 9.525, 5.729], [5.856, 7.082, 12.686], [5.063, 4.375, 9.212], [1.594, 6.491, 11.189], [9.56, 9.828, 8.143], [6.869, 10.081, 10.019], [1.297, 8.131, 5.231], [8.388, 5.972, 10.158], [4.33, 0.548, 9.589], [8.597, 4.931, 5.531], [5.538, 0.471, 15.134], [7.757, 1.908, 9.593], [3.828, 4.437, 12.191], [0.085, 3.268, 6.143], [6.074, 8.364, 15.33], [4.932, 8.724, 10.731], [8.351, 9.051, 7.388], [9.152, 0.88, 7.973], [5.559, 10.349, 6.765], [4.714, 4.594, 13.492], [0.119, 6.634, 11.988], [2.138, 6.81, 7.407], [2.404, 2.046, 10.179], [9.439, 9.83, 9.816], [3.965, 2.231, 16.248], [2.737, 5.688, 12.042], [9.245, 4.48, 8.115], [2.243, 1.184, 7.798], [7.773, 6.522, 7.483], [6.485, 9.761, 14.589], [2.645, 9.819, 13.579], [9.147, 3.828, 6.607], [1.614, 5.299, 5.349], [4.13, 0.66, 15.942], [8.038, 7.598, 5.146], [1.598, 0.23, 5.396], [6.657, 4.666, 8.742], [1.607, 3.85, 6.153], [4.051, 5.562, 8.665], [10.165, 6.702, 6.511], [6.602, 9.758, 5.625], [8.165, 0.474, 10.316], [1.216, 6.734, 6.072], [2.893, 3.072, 12.48], [6.332, 9.65, 12.953], [5.32, 9.775, 9.568], [2.69, 1.112, 6.228], [5.294, 8.529, 12.317], [8.022, 9.947, 15.07], [9.572, 2.104, 12.496], [3.89, 8.879, 13.141], [2.009, 1.954, 11.726], [8.066, 5.465, 8.663], [8.038, 2.922, 15.898], [8.738, 0.812, 11.768], [8.619, 6.443, 6.11], [5.19, 9.317, 7.996], [2.451, 5.576, 8.42], [8.099, 9.102, 5.776], [5.534, 3.984, 22.037], [4.065, 7.484, 23.424], [2.769, 2.237, 23.799], [4.36, 4.286, 17.957], [5.211, 9.234, 23.85], [7.068, 4.128, 18.2], [0.594, 5.43, 16.386], [8.064, 3.985, 21.847], [4.184, 2.15, 19.536], [6.651, 5.734, 22.328], [1.4, 2.237, 22.324], [1.714, 2.231, 20.207], [4.204, 5.771, 19.992], [6.868, 5.809, 20.121], [1.402, 9.236, 22.322], [8.334, 4.731, 16.447], [10.463, 2.234, 23.851], [3.006, 0.512, 19.76], [9.626, 3.953, 18.122], [2.77, 9.238, 23.797], [2.768, 5.74, 23.798], [4.065, 0.484, 23.427], [8.326, 3.906, 19.788], [9.62, 0.608, 18.038], [3.191, 4.008, 19.739], [6.849, 0.395, 18.162], [9.48, 5.695, 20.074], [4.307, 10.476, 17.429], [2.997, 7.479, 19.691], [2.815, 7.486, 21.84], [10.318, 8.819, 16.489], [5.21, 5.733, 23.85], [1.671, 0.482, 18.267], [8.019, 5.737, 23.803], [6.952, 2.236, 20.138], [5.619, 9.236, 18.52], [0.284, 3.986, 22.038], [6.898, 9.26, 20.21], [0.286, 7.486, 22.037], [10.463, 9.236, 23.85], [9.316, 7.485, 23.43], [9.385, 9.083, 19.589], [9.465, 2.202, 19.96], [5.639, 5.827, 18.39], [8.589, 6.054, 14.803], [0.408, 9.378, 18.329], [4.064, 3.983, 23.428], [8.065, 0.485, 21.845], [1.648, 9.188, 20.151], [8.021, 2.237, 23.804], [8.066, 7.484, 21.845], [0.451, 2.234, 18.465], [4.414, 7.505, 18.147], [6.652, 2.236, 22.33], [4.178, 9.334, 19.919], [1.854, 8.076, 10.909], [1.688, 5.787, 20.139], [2.814, 0.486, 21.841], [5.537, 0.486, 22.037], [9.317, 0.484, 23.428], [0.286, 0.485, 22.033], [1.4, 5.737, 22.324], [0.352, 5.643, 18.474], [5.211, 2.234, 23.854], [6.653, 9.235, 22.327], [8.203, 0.518, 19.674], [5.539, 7.484, 22.036], [9.315, 3.985, 23.431], [8.02, 9.238, 23.802], [8.276, 7.353, 19.704], [2.812, 3.986, 21.843], [10.462, 5.736, 23.852], [5.142, 6.314, 14.706], [5.686, 2.379, 17.931], [4.77, 4.299, 10.831], [8.596, 5.585, 12.279], [1.512, 7.495, 18.116], [0.702, 2.383, 16.471], [6.478, 5.725, 16.404], [8.81, 3.511, 12.466], [10.038, 1.431, 13.848], [9.109, 6.604, 17.793], [6.952, 7.735, 18.143], [3.133, 6.04, 15.54], [1.398, 7.285, 15.726], [0.292, 9.001, 11.83], [2.412, 3.931, 16.204], [1.351, 8.848, 13.764], [1.749, 3.988, 18.321], [2.945, 0.02, 15.013], [8.193, 7.863, 16.121], [9.339, 1.201, 15.79]]}, "structure_after_r2SCAN": {"cell_angstrom": [10.5, 10.5, 29.0], "elements": "O O O O O O O O O Si O O Si Si O Si Si Si O O O O O O O Si O O O O O Si O O O O O O O O O O Si Si Si O Si O O O Si O O O Si Si O O Si Si Si O Si O Si Si O O Si O Si Si O Hf O O O O O O O Hf Hf O O O Hf Hf O Hf O O O Hf Hf O Hf O O O Hf O O O O O O Hf O O O O Hf O O Hf O Hf Hf O O O O Hf O Hf O O O O O Hf O Hf Hf O Hf Hf O Hf O Hf O O Dy Dy O Gd O O O O O O O O Dy Dy Dy O O O Gd Dy", "tags": "10010001001010111010110111011000110111100011001000000010111011111011000022212112122111212112221111111212121121222111112212211211122222122122212211111111111111111111", "positions_angstrom": [[4.476, 2.975, 8.518], [7.977, 2.748, 6.773], [0.426, 9.484, 7.355], [2.304, 0.598, 12.252], [2.584, 2.646, 5.645], [4.185, 0.449, 6.107], [9.515, 9.741, 5.169], [1.541, 5.669, 9.747], [2.039, 4.202, 7.672], [7.746, 1.691, 7.968], [0.428, 2.269, 11.406], [6.371, 1.012, 7.512], [3.4, 1.788, 8.917], [0.568, 9.525, 5.729], [5.779, 7.296, 12.651], [5.071, 4.381, 9.191], [1.591, 6.514, 11.134], [9.56, 9.828, 8.143], [6.808, 10.079, 10.027], [1.297, 8.131, 5.231], [8.394, 6.052, 10.12], [4.304, 0.603, 9.546], [8.597, 4.931, 5.531], [5.293, 0.87, 14.928], [7.729, 1.911, 9.588], [3.833, 4.534, 12.154], [0.085, 3.268, 6.143], [5.757, 8.773, 15.236], [4.771, 8.757, 10.64], [8.351, 9.051, 7.388], [9.152, 0.88, 7.973], [5.559, 10.349, 6.765], [4.698, 4.718, 13.467], [0.144, 6.565, 11.986], [2.138, 6.81, 7.407], [2.514, 2.301, 10.124], [9.374, 9.794, 9.795], [3.607, 2.513, 15.937], [2.822, 5.843, 11.959], [9.245, 4.48, 8.115], [2.243, 1.184, 7.798], [7.773, 6.522, 7.483], [6.192, 10.115, 14.406], [2.489, 9.954, 13.403], [9.147, 3.828, 6.607], [1.614, 5.299, 5.349], [3.853, 0.954, 15.714], [8.038, 7.598, 5.146], [1.598, 0.23, 5.396], [6.657, 4.666, 8.742], [1.607, 3.85, 6.153], [4.051, 5.562, 8.665], [10.165, 6.702, 6.511], [6.602, 9.758, 5.625], [8.108, 0.466, 10.293], [1.216, 6.734, 6.072], [2.772, 3.268, 12.465], [5.985, 9.944, 12.783], [5.26, 9.812, 9.542], [2.69, 1.112, 6.228], [5.099, 8.668, 12.231], [7.761, 10.262, 14.749], [9.623, 2.073, 12.359], [3.672, 8.892, 13.046], [2.012, 2.1, 11.628], [8.066, 5.465, 8.663], [7.977, 3.234, 15.486], [8.738, 0.768, 11.724], [8.619, 6.443, 6.11], [5.19, 9.317, 7.996], [2.451, 5.576, 8.42], [8.099, 9.102, 5.776], [5.377, 4.26, 21.574], [3.908, 7.761, 22.961], [2.612, 2.514, 23.336], [4.285, 4.552, 17.589], [5.054, 9.51, 23.387], [6.95, 4.414, 17.76], [0.243, 5.636, 15.987], [7.907, 4.262, 21.384], [4.027, 2.439, 19.148], [6.494, 6.01, 21.865], [1.243, 2.513, 21.861], [1.573, 2.508, 19.755], [4.058, 6.065, 19.564], [6.734, 6.063, 19.7], [1.244, 9.512, 21.859], [8.294, 5.004, 16.099], [10.305, 2.51, 23.388], [2.877, 0.774, 19.289], [9.494, 4.223, 17.772], [2.613, 9.515, 23.334], [2.611, 6.016, 23.335], [3.907, 0.76, 22.964], [8.171, 4.169, 19.365], [9.472, 0.876, 17.68], [3.05, 4.289, 19.292], [6.721, 0.638, 17.71], [9.349, 5.962, 19.684], [4.099, 10.845, 17.225], [2.855, 7.752, 19.247], [2.657, 7.762, 21.377], [10.094, 9.102, 16.112], [5.052, 6.01, 23.387], [1.499, 0.753, 17.838], [7.862, 6.013, 23.34], [6.785, 2.512, 19.66], [5.467, 9.492, 18.106], [0.127, 4.263, 21.575], [6.729, 9.565, 19.77], [0.128, 7.763, 21.574], [10.306, 9.512, 23.387], [9.158, 7.762, 22.967], [9.218, 9.343, 19.166], [9.296, 2.471, 19.557], [5.514, 6.097, 18.006], [8.542, 6.329, 14.427], [0.244, 9.651, 17.924], [3.906, 4.26, 22.965], [7.908, 0.762, 21.382], [1.499, 9.457, 19.689], [7.864, 2.514, 23.342], [7.909, 7.761, 21.382], [0.294, 2.506, 18.087], [4.268, 7.769, 17.711], [6.495, 2.512, 21.867], [4.023, 9.572, 19.504], [1.702, 8.099, 10.78], [1.552, 6.06, 19.705], [2.657, 0.762, 21.378], [5.379, 0.762, 21.575], [9.16, 0.761, 22.965], [0.129, 0.762, 21.571], [1.243, 6.014, 21.861], [0.201, 5.903, 18.112], [5.054, 2.511, 23.391], [6.495, 9.512, 21.864], [8.04, 0.78, 19.247], [5.381, 7.761, 21.574], [9.157, 4.261, 22.968], [7.863, 9.514, 23.34], [8.148, 7.612, 19.297], [2.655, 4.262, 21.38], [10.305, 6.012, 23.389], [4.861, 6.592, 14.544], [5.536, 2.653, 17.578], [4.77, 4.291, 10.81], [8.557, 5.537, 12.259], [1.326, 7.74, 17.681], [0.46, 2.66, 16.113], [6.428, 6.087, 16.017], [8.817, 3.45, 12.377], [10.174, 1.414, 13.684], [8.956, 6.873, 17.435], [6.795, 7.985, 17.798], [2.818, 6.245, 15.214], [1.102, 7.493, 15.365], [0.049, 8.849, 11.685], [2.093, 4.139, 15.723], [1.151, 9.037, 13.518], [1.605, 4.279, 17.881], [2.759, 0.098, 14.868], [7.957, 8.122, 15.77], [9.143, 1.416, 15.495]]}, "notes_on_the_results": {"known_limit": "Where our DFT code holds a lanthanide's 4f shell in the core, it uses pslibrary's PAW files with an added f projector. That projector was set by agreement with VASP, so a repeat in VASP isn't wholly independent. "}, "run_times": ["melt and quench of 2 cells with the learned potential PET-MAD, 64 runs (164 atoms): 3,601 to 6,739 s each on 4 vCPUs (AMD EPYC).", "r²SCAN relaxation in VASP, 128 runs (164 atoms): 1,107 to 6,938 s each on 16 vCPUs (AMD EPYC, Intel Xeon).", "HSE06 single point in VASP, 4 runs (164 atoms): 1,391 to 2,169 s each on 16 vCPUs (AMD EPYC, Intel Xeon)."]}